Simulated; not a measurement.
{"film": "amorphous In–Ga–Zn oxide (In:Ga:Zn = 2:3:1)", "defect": "one added H", "series": "Added H atoms in amorphous In–Ga–Zn oxide (In:Ga:Zn = 2:3:1), from site to site", "method": "Plane-wave PAW DFT in our DFT code, at the one k-point (¼, ¼, ¼) and at the film's own fixed lattice. r²SCAN found the structures, with the middle of a smooth cutoff at 330 eV in the searches and then at 540 eV. HSE06, DD-PBE0 and HISS are single points at those structures, at 510 eV. DD-PBE0 has 1/ε∞ = 0.282 of exact exchange, by the film's calculated ε∞, and HISS is a double range-separated hybrid. An even number of electrons was relaxed without spin, and then tested for a lower magnetic state in r²SCAN, but in the hybrids only at saddles with a narrow gap. \"HSE06, relaxed\" is no single point, but has each structure converged again in HSE06. At each charge DFT relaxed starting structures about the site, and for a full shell that stayed there a learned potential proposed more. The lowest form at the site was taken, which needn't be the lowest in the cell. Where hops were searched, it then settled, step by step, into any lower minimum that it reaches with its electrons kept, either over less than 0.2 eV or, if that minimum is no hop away, by a way no higher than its lowest hop. Values are for the settled form unless they say otherwise. H was searched throughout one sphere, of radius 3.5 Å about an O, so its forms lie at different places. At +1 it's a hydroxyl. At −1 it was searched as H⁻ on metal, and separately as a hydroxyl beside two electrons that metals trap within 4.2 Å of the H, and a level takes the lower of those in each method unless it says otherwise. That second search mostly began by drawing two metals together as the O between them made way. It had no learned potential, hops or settling, so how fast its form arises is unknown, and charge 0 wasn't started from it. A formation energy has the Fermi level at the conduction edge, counts O from ½O₂ and H from ½H₂ at rest, and has Kumagai and Oba's correction for a charge's images. A level (q/q′) is the Fermi level at which those charges tie. Levels are counted from the same method's conduction edge in the perfect cell, with its atoms at rest, so a negative one is in the gap and a positive one in the band. That edge is at Γ, from a 2×2×2 mesh. Electrons that spread over more than a quarter of the atoms are the band's, and give no value. Atoms' shares and charges, lengths and harmonic wavenumbers are r²SCAN's. A free energy adds the ideal gas and three modes for each atom that comes or goes, and no other change in the film's vibrations or edges. To see whether the glass itself had relaxed, each full shell's form was undone, with any missing O put back in the best of up to 25 holes. A form one hop away wasn't, and may include such a gain. It's the end of one of the lowest few hops, and others may end lower. In, Ga and Zn count as bonded to O within 2.65, 2.35 and 2.5 Å, and to H within 2.45, 2.2 and 2.25. A bond to O is broken or made if it passes that by 0.15 Å on both sides. Coordinates are in Å from the O, the vacant site, the H or the middle of two H.", "film's_making": "The film is modelled by 8 cubic, periodic and stoichiometric cells of 174 atoms, with no surface and no hydrogen of their own. A learned potential cooled each from a melt, at 10 K/ps from 1,900 to 700 K, at no pressure. r²SCAN relaxed the cells to zero pressure, though a cube keeps a shear stress of about 1 GPa, and aged them: it put a vacancy (neutral, and +2) or a proton at each O, or a hydride beside each metal atom, relaxed, undid that and relaxed again, and kept any form that was over 0.04 eV lower with no O–O or metal–metal bond. A wider search can still find lower ones. A sputtered or ALD film isn't made so, and its structure may differ.", "known_errors": "At 34 sites r²SCAN's search was repeated with twice the effort and another seed. Of their 60 forms, 49 kept their energy within 0.05 eV. Seven came out lower, by up to 0.4 eV (about 30% of r²SCAN's gap), and four higher, by up to 0.75. Forms in five compositions were relaxed again in cells eight times as large, in r²SCAN at the lower cutoff and with no new search. Some bare vacancies then gave their electrons to the band, and fell by 0.4 to 1.5 eV (30% of r²SCAN's gap or more), so the small cell can hold forms that a film wouldn't. They were all three neutral ones whose filled level lay within 0.3 eV of the conduction edge, three of 13 from there to 0.7, and seven of nine at +1 within 0.6, but none of 13 deeper forms. With electrons kept at the defect, 39 levels moved by 0.05 eV (root mean square; 4% of that gap), and 81 formation energies by 0.06, but 20 others, in which more than five atoms move over 0.5 Å, by 0.18 (15%). At the same structures, 16 r²SCAN levels differed in VASP by 0.04 eV, and 40 formation energies by 0.07 (root mean squares; 3 and 5% of the gap). From each method's conduction edge, 29 levels lay on average 0.57 eV higher in r²SCAN than in the RPA with G₀W₀'s edge, and 0.40 higher in HSE06 (19 and 14% of G₀W₀'s gap). DD-PBE0's and HISS's differed from the RPA's by 2 and 5% of it (root mean squares), though their gaps are 17% wider. Those tests were made before the hydroxyl was searched at −1. With about twice the starts its energy stayed within 0.05 eV at 17 of 24 sites, fell at six, by up to 0.3 eV (about 25% of r²SCAN's gap), and rose at one, by 0.4. A site then also starts from the whole cell's other minima, which lowered about one in eight, by a median of 0.3 eV and up to 1.2. Others may be missed by as much. In cells eight times as large, 20 forms with two electrons trapped beside one H were relaxed again too. Five of the nine whose filled level lay over r²SCAN's conduction edge or within 0.3 eV of it gave them to the band, but none of 11 deeper ones. With their electrons kept, their levels moved by 0.05 eV (root mean square; 3% of r²SCAN's gap). With the hydroxyl, 13 r²SCAN levels differed in VASP by 0.02 eV (2% of the gap), and 11 lay on average 0.57 eV over the RPA's, HSE06's 0.36 over, DD-PBE0's 0.04 under and HISS's 0.06 over (19, 12, 1 and 2% of G₀W₀'s gap). The correction for images puts its whole charge at the H, which by a model of two point charges lowers its level by about 0.02 eV.", "lab_check": "We found no measured thermodynamic level or formation energy of this defect in an amorphous film, so those and their trends with composition are unchecked. r²SCAN and HSE06 make H a shallow donor in crystalline ZnO, In₂O₃ and β-Ga₂O₃, as H or muonium is observed to be, while DD-PBE0 and HISS put its (+1/−1) level 0.3 eV under β-Ga₂O₃'s conduction edge. In dense amorphous InGaZnO₄ each method makes the lowest H⁺ stabler than the lowest H⁻ up to the conduction edge, in all eight cells, and in HSE06 no neutral atom was stable at any of 58 sites, as measured carriers and muons imply. A hydroxyl beside two trapped electrons, which was searched after that check, is stabler than the cell's lowest H⁺ at the edge in one of them in DD-PBE0 and HISS, and in none in r²SCAN or HSE06. With no bar set, H⁻'s filled level there (at the 50 or so sites where it stood out from the valence band) was on average 27% shallower in HSE06 than a measured state that grows with H but may be OH's, and 3 to 6% deeper in HISS and DD-PBE0. Five of hydrogen's harmonic wavenumbers in crystalline ZnO and In₂O₃ were 5.3% from measured ones in r²SCAN (root mean square, with the stretches' anharmonicity taken out), which just misses our bar of 5%. HSE06's gap of amorphous InGaZnO₄ is 21% under measured ones, and DD-PBE0's and HISS's are 8 to 9% over.", "cell": {"atoms": "In24 Ga36 Zn12 O102", "side_Å": 12.92, "film's_density_g/cm³": 5.81}, "site": "cell 8, site 137, an O that was chosen at random, apart from its cell's others", "cell's_gap_eV": {"r²SCAN": 1.4, "HSE06": 2.5, "DD-PBE0": 3.52, "HISS": 3.47, "HSE06, relaxed": 2.58}, "calculated_static_permittivity_in_the_correction": 12.9, "charges": [{"charge": "+1", "starting_structures": "56, of which 15 went to another place or bonding", "hydrogen_is": "a hydroxyl", "hydrogen": [{"nearest_O_Å": 0.986, "next_O_Å": 2.04, "between_those_O_Å": 2.98, "nearest_O's_metals": "In at 2.14 Å (5 O), In at 2.37 Å (6 O), In at 2.43 Å (5 O)", "Bader_charge_e": 0.61}], "from_the_chosen_site_Å": 3.64, "film's_change": {"furthest_move": "O by 0.42 Å"}, "atoms_within_3.5_Å_xyz": "H 0.00 0.00 0.00; O 0.24 0.65 -0.70; O -0.69 -0.73 1.77; O 2.11 -0.77 1.01; In -0.53 -0.32 -2.44; O -1.67 -1.55 -1.17; In -1.00 2.37 0.37; O 0.35 1.83 2.00; In 2.65 0.71 -0.32; In 1.07 -0.03 2.71; O -2.70 1.06 0.59; O 0.31 -3.04 0.44; Ga -2.37 -0.10 1.99; Ga 2.17 -2.44 0.34; Zn -0.59 -2.53 2.28; O 2.27 2.62 0.40", "H's_wavenumbers_cm⁻¹": [3377, 1062, 929], "formation_energy_eV": {"r²SCAN": -0.73, "HSE06": -0.59, "DD-PBE0": -0.18, "HISS": -0.29, "HSE06, relaxed": -0.54}, "of_which_the_images'_correction_in_r²SCAN_eV": 0.11, "to_add_for_a_free_energy_eV": {"for its H, against 0.05 bar of H₂": {"100 °C": 0.45, "250 °C": 0.58}}}, {"charge": "0", "searched_without": "any start from the hydroxyl beside trapped electrons, which with one electron may be a form too, and the lowest", "starting_structures": "2, of which 1 trapped their charge elsewhere in the film and 1 gave electrons to the conduction band", "no_form": "r²SCAN found none here, and the hybrids weren't tried."}, {"charge": "−1", "searched_as": "H⁻ on metal", "starting_structures": "45, of which 7 went to another place or bonding and 9 gave electrons to the conduction band", "hydrogen_is": "H on metal", "hydrogen": [{"nearest_O_Å": 2.36, "its_metals": "Ga at 1.67 Å (4 O), In at 1.88 Å (4 O)", "Bader_charge_e": -0.46}], "from_the_chosen_site_Å": 2.74, "film's_change": {"furthest_move": "O by 0.90 Å", "move_over_0.5_Å": "1 O and 1 Zn", "bonds_broken": "1 Ga–O and 1 Zn–O", "bonds_made": "1 Ga–O and 2 Zn–O"}, "atoms_within_3.5_Å_xyz": "H 0.00 0.00 0.00; Ga 1.44 0.08 0.84; In -0.34 -0.90 -1.61; O 1.12 1.97 0.67; O -1.51 1.07 1.58; O 0.51 -2.40 -0.35; O 0.69 -1.17 2.23; O 2.49 -0.36 -0.75; Ga -2.72 0.36 0.35; O -0.34 0.94 -2.59; O -2.41 -0.78 -1.16; O -1.92 -1.60 1.62; Ga -0.47 2.63 1.37; Ga -0.37 -2.65 1.41; Zn 1.38 1.87 -2.31; In -1.12 -0.23 3.17", "H's_wavenumbers_cm⁻¹": [1670, 1132, 792], "highest_filled_Kohn–Sham_level_with_over_8%_on_H,_where_near_or_over_the_valence_edge_eV": {"r²SCAN": -1.47, "HSE06": -2.39, "DD-PBE0": -3.34, "HISS": -3.23, "HSE06, relaxed": -2.4}, "formation_energy_eV": {"r²SCAN": 1.29, "HSE06": 1.08, "DD-PBE0": 0.63, "HISS": 0.64, "HSE06, relaxed": 1.06}, "of_which_the_images'_correction_in_r²SCAN_eV": 0.1, "a_lower_form_one_hop_away": {"hop": "H moves among the metals", "barrier_in_r²SCAN_eV": 0.72, "formation_energy_eV": {"r²SCAN": 0.85, "HSE06": 0.72, "DD-PBE0": 0.28, "HISS": 0.27, "HSE06, relaxed": 0.69}}, "to_add_for_a_free_energy_eV": {"for its H, against 0.05 bar of H₂": {"100 °C": 0.34}}}, {"charge": "−1", "searched_as": "a hydroxyl beside two trapped electrons", "starting_structures": "94, of which 45 gave electrons to the conduction band, 5 went to another place or bonding and 1 trapped their charge elsewhere in the film", "hydrogen_is": "a hydroxyl", "hydrogen": [{"nearest_O_Å": 0.997, "next_O_Å": 1.75, "between_those_O_Å": 2.74, "nearest_O's_metals": "Ga at 1.91 Å (4 O), In at 2.29 Å (6 O), In at 2.52 Å (4 O)", "Bader_charge_e": 0.6}], "trapped_electrons": {"of_the_highest_filled_level": "In with 4 O has 31% (and gains 0.89 e), In with 5 O has 7% (and gains 0.14 e)", "closest_of_those_metals": "In–In at 2.91 Å, against 3.48 in the perfect film"}, "from_the_chosen_site_Å": 2.98, "film's_change": {"furthest_move": "O by 0.91 Å", "move_over_0.5_Å": "4 O, 1 Zn and 1 In", "bonds_broken": "2 In–O, 2 Ga–O and 2 Zn–O", "bonds_made": "2 In–O, 1 Ga–O and 4 Zn–O"}, "atoms_within_3.5_Å_xyz": "H 0.00 0.00 0.00; O 0.94 0.24 0.22; O -1.67 -0.37 -0.37; Ga 1.69 -1.51 0.30; Ga -1.90 1.27 0.51; O 0.58 -2.40 -0.91; Ga -1.45 -0.80 -2.14; O -1.12 2.34 -0.98; In 1.52 1.31 -1.98; In 1.17 1.82 1.87; O 0.16 -0.25 -2.91; O -2.17 -0.09 2.11; O -0.96 2.42 1.67; O 1.51 -1.88 2.08; In -0.41 -1.39 2.86; O -1.24 -2.69 1.40; O 0.57 0.43 3.35", "H's_wavenumbers_cm⁻¹": [3088, 1213, 909], "trapped_electrons'_Kohn–Sham_level_eV": {"r²SCAN": -0.33, "HSE06": -0.91, "DD-PBE0": -1.79, "HISS": -1.41, "HSE06, relaxed": -1.05}, "formation_energy_eV": {"r²SCAN": 0.89, "HSE06": 0.63, "DD-PBE0": 0.21, "HISS": 0.33, "HSE06, relaxed": 0.59}, "of_which_the_images'_correction_in_r²SCAN_eV": 0.07, "relaxed_at_+1,_in_r²SCAN_at_the_lower_cutoff": {"over_the_form_given_at_+1_eV": 1.07, "film's_furthest_atom_from_its_first_place_Å": 0.72}}], "level_(+1/−1)_from_the_conduction_edge_eV": {"r²SCAN": 0.81, "HSE06": 0.61, "DD-PBE0": 0.19, "HISS": 0.31, "HSE06, relaxed": 0.57}, "that_level_with_each_form_at_−1_eV": {"searched as H⁻ on metal": {"r²SCAN": 1.01, "HSE06": 0.84, "DD-PBE0": 0.41, "HISS": 0.46, "HSE06, relaxed": 0.8}, "searched as a hydroxyl beside two trapped electrons": {"r²SCAN": 0.81, "HSE06": 0.61, "DD-PBE0": 0.19, "HISS": 0.31, "HSE06, relaxed": 0.57}}, "that_level_with_the_lower_forms_one_hop_away_eV": {"r²SCAN": 0.79, "HSE06": 0.61, "DD-PBE0": 0.19, "HISS": 0.28, "HSE06, relaxed": 0.57}, "stable_charge_at_the_conduction_edge,_before_any_hop": {"r²SCAN": "+1", "HSE06": "+1", "DD-PBE0": "+1", "HISS": "+1", "HSE06, relaxed": "+1"}, "those_methods_agree_on_it": true, "notes": ["At charge +1, it settled outside the places or the bonding that were searched, and the values are for where it went."], "note_on_the_runs": "A run of rough relaxations has up to four, with the time of all and the steps of the longest.", "run_times": ["rough r²SCAN relaxations of a search, in our DFT code, 60 runs (174 to 175 atoms): 87 to 2,475 s each on 4 vCPUs (AMD EPYC, Intel Xeon).", "relaxations with a learned potential, and not DFT, 2 runs (175 atoms): 5 to 6 s each on one shared H100.", "r²SCAN relaxation and single point, in our DFT code, 5 runs (174 to 175 atoms): 159 to 622 s each on 8 vCPUs (AMD EPYC, Intel Xeon).", "single points in HSE06, DD-PBE0, HISS, with the search for lower states, in our DFT code, 4 runs (174 to 175 atoms): 42 to 46 s each on one H100.", "HSE06 relaxation and single point, in our DFT code, 4 runs (174 to 175 atoms): 24 to 35 s each on one H100.", "r²SCAN force constants by finite differences, in our DFT code, 3 runs (175 atoms): 199 to 787 s each on 8 vCPUs (AMD EPYC, Intel Xeon).", "the molecule H₂ in each method, in our DFT code (2 atoms): 59 s on one H200.", "single points in r²SCAN, HSE06, DD-PBE0, HISS, with the search for lower states, in our DFT code (174 atoms): 132 s on one H100.", "single points in HSE06, with the search for lower states, in our DFT code (174 atoms): 39 s on one H100."]}